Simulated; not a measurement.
{"formula": "AlN", "space_group": "P6_3mc", "property": "relaxed structure and ground state", "method": {"name": "PBE", "program": "VASP 6.6.1", "in_general": "The crystal is relaxed with density functional theory in VASP, a plane-wave PAW code, using PBE, a GGA functional, with spin. DFT starts from a learned potential's guess (PET-MAD or PET-OMat) where that lies near the starting structure, and from the starting structure too where the guess goes far. A few collinear magnetic orders are tried wherever a moment survives, and the relaxation keeps the starting symmetry unless such an order lowers it. All this is at 0 K, for perfectly ordered crystals, without zero-point energy, spin–orbit coupling, a Hubbard U or long-range dispersion forces. VASP gives the energies, forces and stresses, and our own optimiser moves the atoms and the cell, with the stress corrected for the finite cutoff."}, "values": {"volume_Å3_per_atom": 10.64, "density_g_per_cm3": 3.2, "formation_energy_eV_per_atom": -1.379, "band_gap_eV": 4.05, "least_direct_gap_eV": 4.05, "magnetic_order": "none"}, "structure": {"cell": {"a": 3.129, "c": 5.017}, "sites": [["Al", "2b", "1/3", "2/3", 0], ["N", "2b", "1/3", "2/3", 0.3815]], "relaxed_in": "PBE", "starting_structure": "a measured one from the Crystallography Open Database", "before_relaxation": {"space_group": "P6_3mc", "cell": {"a": 3.111, "c": 4.978}, "sites": [["Al", "2b", "1/3", "2/3", 0], ["N", "2b", "1/3", "2/3", 0.385]]}}, "measured": ["Measured at an unlisted temperature: a = 3.111 Å and c = 4.978 Å (Wyckoff, Crystal Structures, volume 1, 1963; COD 9008860). The relaxed volume is 1.9% larger. In the measured cell, the relaxed fractional coordinates put every atom within 0.01 Å of its measured place."], "notes_on_the_results": {"notes": ["Relaxed AlN: space group P6_3mc, 4 atoms in the primitive cell, 10.64 Å³ per atom, 3.20 g/cm³", "Neighbours: Al has 4 N (3 at 1.90 and 1 at 1.91 Å) [AlN₄ tetrahedron]. N has 4 Al (3 at 1.90 and 1 at 1.91 Å). The shortest Al–Al distance is 3.09 Å.", "Formation energy: −1.379 eV per atom, from fcc Al (space group Fm-3m) and N₂ molecules.", "Magnetism: no moments survive from a start with parallel spins.", "Band gap (PBE): 4.05 eV, direct, at Γ."]}, "run_times": {"this_calculation": ["VASP, PBE single point, 2 runs (4 atoms): 6 s (600 k-points) and 7 s (144 k-points, spin-polarised, light settings) on 16 vCPUs (AMD EPYC).", "The learned potential PET-OMat, finite-difference Hessian to precondition DFT's relaxation (4 atoms): 14 s on 4 vCPUs (AMD EPYC).", "VASP, PBE relaxation (4 atoms, 144 k-points, 2 steps): 6 s on 16 vCPUs (AMD EPYC).", "VASP, PBE single point with band energies (4 atoms, 320 k-points, bands at 128 k-points): 9 s on 16 vCPUs (AMD EPYC).", "Together these used 8.4 vCPU-minutes."]}}